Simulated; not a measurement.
{"formula": "Eu2MnSi2O7", "space_group": "P-42_1m", "property": "effective masses", "method": {"name": "r²SCAN+U without spin–orbit coupling or phonons, as the bare bands' conductivity masses, averaged over each edge's carriers at 300 K", "program": "The DFT code and BoltzTraP2 26.3.1"}, "notes": ["A carrier's mass is the harmonic mean over directions.", "The distance to the next band is the least at one k-point, among the states within 0.1 eV of the edge.", "A density-of-states mass is that of one band with both spins which would hold as many carriers.", "Spin–orbit coupling on its heavy atoms can change the masses markedly.", "The moments are held in their order, which a real crystal may have lost at 300 K. Another order, even of nearly the same energy, can halve or double a heavy mass.", "Values are capped at 50 mₑ. A heavier mass is only rough, and the interpolation's noise can make it far too light.", "These masses can depend strongly on the U, and with the same U two codes differed by a quarter in one of our tests. Real carriers in such a crystal may hop as small polarons, which are left out.", "The remaining notes are on the crystal's structure and ground state.", "r²SCAN can make the volume of a compound of divalent Eu 5% too small.", "r²SCAN puts europium's filled 4f states too high, so the real gap may be much wider than r²SCAN's.", "r²SCAN+U can choose the wrong magnetic order, or give one to a crystal that really has none."], "caution": "Some of these results are doubtful; see the notes after them.", "structure": {"cell": {"a": 8.128, "c": 5.141}, "sites": [["Eu", "4e", 0.1656, 0.6656, 0.4934], ["Mn", "2a", 0, 0, 0], ["Si", "4e", 0.3628, 0.8628, 0.0611], ["O", "2c", 0, 0.5, 0.8363], ["O", "4e", 0.3589, 0.8589, 0.7495], ["O", "8f", 0.0784, 0.1958, 0.79]], "relaxed_in": "r²SCAN+U (U = 1.7 eV on Mn)", "starting_structure": "a measured one from the Crystallography Open Database"}, "values": {"electron_mass_mₑ": 0.54, "electron_masses_by_direction_mₑ": {"in the ab plane": 0.52, "along c": 0.59}, "electron_density_of_states_mass_mₑ": 0.37, "effective_density_of_conduction_states_at_300_K_per_cm3": 5.7e+18, "conduction_bottom_at": "Γ", "distance_to_the_next_conduction_band_of_its_spin_eV": 1.43, "distance_to_the_conduction_bottom_of_the_other_spin_eV": 0.06, "hole_mass_mₑ": "over 50", "hole_masses_by_direction_mₑ": {"in the ab plane": "over 50", "along c": "over 50"}, "hole_density_of_states_mass_mₑ": "over 50", "valence_top_at": "Z", "distance_to_the_next_valence_band_of_its_spin_eV": 0.0, "distance_to_the_valence_top_of_the_other_spin_eV": 2.93}, "ground_state": {"method": "r²SCAN+U", "program": "dft", "energy_above_hull_meV_per_atom": 0, "magnetic_order": "ferrimagnetic"}, "notes_on_the_results": {"notes": ["The valence band comes within 0.02 eV of its top at Γ too.", "Holes, whose edge lies at Z: 620 mₑ in the ab plane and 850 along c, with a harmonic mean of 680. Their band comes within 0.02 eV of that edge at Γ, where the gap counts as direct. Their density-of-states mass, that of one band with both spins which would hold as many carriers as all their valleys do, is 68 mₑ. Two bands of one spin meet at the edge. The other spin's edge lies about 2.93 eV lower.", "The gap of these bands, 0.11 eV, is well under HSE06's, 2.14, so their edges may be other states than the real ones, or have other shapes.", "The real crystal may be a metal, without these band edges.", "The interpolation failed our checks on a uniform k-mesh of 144 points, so these masses are from one of 400, with any finer points near the band edges.", "r²SCAN+U puts europium's filled 4f states too high, so the holes here may be theirs where a real crystal's aren't.", "The remaining notes are on the crystal's structure and ground state.", "The lowest calculated mixture of competing phases rests on the fitted energy of Mn, with which that metal's compounds are usually off by 0.1 eV for each of its atoms, and seldom by over 0.3. Alloys and other metal-rich compounds of Mn are left out in r²SCAN+U, and one of them might lower the mixture.", "Going by its formulas, the lowest mixture of competing phases holds more trivalent Eu than the crystal does. r²SCAN binds that ion too weakly, and so puts the crystal too low against that mixture."], "on_the_method": {"known_error": "We have no test on magnets or on bands as narrow as its holes', whose masses depend strongly on the functional and the U, and whose real carriers often hop as small polarons."}}, "run_times": {"this_property": ["r²SCAN+U single point with band energies, 10 runs (24 atoms, 128 k-points, spin-polarised): from 36 s (bands at 26 k-points) to 2.7 min (bands at 320 k-points) on 16 vCPUs (AMD EPYC), summing to 15 min.", "BoltzTraP2, band interpolation and Boltzmann transport, 2 runs (24 atoms, 30 bands): 5 s (97 irreducible k-points) and 7 s (219 irreducible k-points) on 4 vCPUs (AMD EPYC).", "Together these used 4.0 vCPU-hours."]}}